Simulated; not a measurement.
{"formula": "K2Cu2Te5", "space_group": "Cmcm", "property": "Bader charges", "method": {"name": "r²SCAN+rVV10, with Bader's analysis of the density", "program": "our DFT code", "known_error": "In our tests on over 100 crystals, our DFT code's and VASP's mean charges of an element differed by 0.01 e in the median, and by about 0.3 e at most, in perchlorates, where our DFT code's match a calculation with all the electrons."}, "notes": ["Sites are numbered by element in the order of the structure's list, and are given only where an element's atoms differ by 0.05 e or more.", "A Bader charge is not an oxidation state: in a salt it's usually smaller, and in an alloy it also counts how the atoms share the space.", "Our own script averages the atoms' charges, and gives any maximum of the density on a bond between two like atoms of a non-metal or metalloid to those atoms.", "Electrons between the atoms, as in an electride, count as an atom's unless the density has a maximum there.", "The values leave out spin–orbit coupling.", "The remaining notes are on the crystal's structure and ground state.", "r²SCAN+rVV10 puts Cu's and Ag's filled d levels too high, so such a compound's gap is typically 0.6 to 1.1 eV too narrow, and can close."], "structure": {"cell": {"a": 11.336, "b": 7.699, "c": 11.95}, "sites": [["K", "8e", 0.2046, 0, 0], ["Cu", "8g", 0.1109, 0.4225, 0.25], ["Te", "4c", 0, 0.968, 0.25], ["Te", "8f", 0, 0.3451, 0.0636], ["Te", "8g", 0.1932, 0.7368, 0.25]], "relaxed_in": "r²SCAN+rVV10", "starting_structure": "a measured one from the Crystallography Open Database"}, "values": {"mean_charges_e": {"K": 0.79, "Cu": 0.2, "Te": -0.4}, "charges_of_unlike_sites_e": {"Te1": -0.18, "Te2": -0.44, "Te3": -0.46}, "mean_basin_volumes_Å3": {"K": 21.0, "Cu": 15.2, "Te": 37.7}}, "ground_state": {"method": "r²SCAN+rVV10", "program": "our DFT code", "energy_above_hull_meV_per_atom": 7, "magnetic_order": "none"}, "run_times": {"this_property": ["Our DFT code, r²SCAN+rVV10 single point with Bader charges (18 atoms, 180 k-points): 29 s on 16 vCPUs (AMD EPYC)."]}}